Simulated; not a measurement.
{"formula": "TbNpPo4", "space_group": "Imm2", "property": "orbital make-up of the electronic states", "method": {"name": "r²SCAN+rVV10, with Löwdin's projections of the states", "program": "our DFT code", "known_error": "In our tests on 61 crystals, our DFT code and VASP agreed within 0.05 eV on a centre and 1 point on a share nine times in ten, but another choice of orbitals often changes a share by 10 to 60% of itself, and typically moves a centre by 0.1 eV, or by 0.3 for an early metal's d and 0.7 for a metal's p."}, "notes": ["Our DFT code projects the states on free atoms' orbitals, made orthogonal by Löwdin's method, and our own script averages over energy, so counts and shares are approximate.", "A shell's centre is the mean energy of the middle 80% of its filled states, over all its element's atoms, and its marks are the means around their 10% and 90% points. Its count includes its share of the bonds, so a formally empty shell has one too.", "Energies are from the Fermi level, and states are counted down to −12 eV, or −17 for Tb 5d, Np 6d and Po 6p. A shell may have gaps between its marks, so its centre is a mean and needn't be a level. Weight in a distant band can pull a mark far out, and the centre too.", "In reality the 5f states of Np are much changed by spin–orbit coupling and by correlation, which are left out, so their figures are only a rough guide.", "Densities of states are of both spins, and are converged to about 5%, except beside narrow peaks and in dips. Those at the Fermi level are averaged over about 0.1 eV, so beside a steep edge they take in its tail.", "The rest of the states lies in shells that aren't named, such as most elements' outer s, or in no orbital, as between the atoms. Most metals' empty p shells aren't projected on, so their neighbours' counts and shares take in part of that weight.", "The d shells of Tb and Np are wide enough to take in part of the neighbours' states, so their weight in the filled states and at the Fermi level can be too high.", "These states are calculated without spin–orbit coupling, which would split Po 6p.", "The remaining notes are on the crystal's structure and ground state.", "Nearly all the compounds of Po from which the hull is built are copies of like elements' compounds, so a missing competing phase is likelier than usual.", "Tb is calculated as trivalent, with its 4f electrons held in the core, so their moment and levels are left out. Its PAW file is pslibrary's, regenerated with an added f projector that was set by agreement with VASP.", "A partly filled 5f shell has several states in r²SCAN, and a calculation can end in one that is up to 0.1 eV per atom above the lowest, with another gap and another ranking of the magnetic orders. In our tests, r²SCAN's volumes for metals with moments on uranium, plutonium or americium ran from 6% too small to 15% too large.", "The ground state's moments on neptunium are the spins alone, without the orbital moments that spin–orbit coupling brings. The real moments on neptunium, and their order, may be quite different, and in many such metals they vanish.", "DFT can miss strong correlation in the 5f bands of neptunium, so the real states at the Fermi level may be quite different.", "The ground state's values with spin–orbit coupling are our DFT code's without it, plus the changes that VASP finds in r²SCAN, since our DFT code can't add it with our PAW files that hold 4f electrons in the core.", "r²SCAN+rVV10 can give a metal moments that are too large, or that the real one lacks, and can choose the wrong order."], "caution": "The crystal's structure or ground state is in some doubt; see the notes after the results.", "values": {"filled_shells": {"Tb 5d": {"electrons_per_atom": 2.0, "centre_eV": -2.17, "lower_mark_eV": -8.6, "upper_mark_eV": -0.6}, "Np 6d": {"electrons_per_atom": 2.2, "centre_eV": -2.73, "lower_mark_eV": -10.6, "upper_mark_eV": -0.6}, "Np 5f": {"electrons_per_atom": 4.1, "centre_eV": -0.73, "lower_mark_eV": -1.4, "upper_mark_eV": -0.3}, "Po 6p": {"electrons_per_atom": 4.3, "centre_eV": -2.2, "lower_mark_eV": -4.2, "upper_mark_eV": -0.6}}, "states_at_the_fermi_level_per_eV_per_atom": 0.37, "mean_states_per_eV_per_atom_in_ranges_from_the_fermi_level": {"−1.5 to 0 eV": 1.25, "−0.3 to 0 eV": 0.59, "0 to 0.3 eV": 0.26, "0 to 1.5 eV": 0.39}, "shares_at_the_fermi_level_percent": {"Po 6p": 60, "Np 5f": 22, "Np 6d": 9, "Tb 5d": 7, "the rest": 3}, "states_at_the_fermi_level_per_eV_per_atom_of_its_element": {"Tb 5d": 0.15, "Np 6d": 0.19, "Np 5f": 0.49, "Po 6p": 0.33}}, "structure": {"cell": {"a": 4.324, "b": 6.333, "c": 14.701}, "sites": [["Tb", "2a", 0, 0, 0], ["Np", "2a", 0, 0, 0.278], ["Po", "2b", 0, 0.5, 0.3453], ["Po", "2b", 0, 0.5, 0.9369], ["Po", "4d", 0, 0.2521, 0.639]], "relaxed_in": "r²SCAN+rVV10", "starting_structure": "a guess, made by putting other elements into another crystal's structure, with its cell estimated from like compounds, by learned potentials and a fit to DFT's volumes"}, "ground_state": {"method": "r²SCAN+rVV10", "program": "our DFT code", "energy_above_hull_meV_per_atom": 24, "magnetic_order_without_4f_moments": "ferromagnetic", "kind_of_order_is_decided_in_this_method": false}, "notes_on_the_results": {"notes": ["Within 1.5 eV of the Fermi level the density of states, per eV and atom and averaged over about 0.1 eV, is highest (1.95) at −0.65 eV. It stays above half of that from −2.12 to −0.28 eV, which reaches beyond those 1.5 eV. Within 1.5 eV of the Fermi level it is lowest (0.11) at +0.55 eV.", "The remaining notes are on the crystal's structure and ground state.", "One compound that might be among its lowest competing phases, Np₂Po₃ (structure by analogy, space group I-42d, with 40 atoms in its primitive cell), went uncalculated, so the energy above the hull may be too low.", "The magnetic order is undecided, since the lowest states are too close to rank with confidence.", "A distortion to a lower symmetry shifts atoms by up to 0.03 Å, which is averaged out in the structure that is given."]}, "run_times": {"this_property": ["Our DFT code, r²SCAN+rVV10 single point with density of states (12 atoms, 9×9×9 k-mesh, 16×16×16 k-mesh for the density of states, spin-polarised): 24 min on 16 vCPUs (AMD EPYC)."]}}